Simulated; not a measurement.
{"formula": "Hf2TaNb5", "space_group": "I4/mmm", "property": "orbital make-up of the electronic states", "method": {"name": "r²SCAN, with Löwdin's projections of the states", "program": "our DFT code", "known_error": "In our tests on 61 crystals, our DFT code and VASP agreed within 0.05 eV on a centre and 1 point on a share nine times in ten, but another choice of orbitals often changes a share by 10 to 60% of itself, and typically moves a centre by 0.1 eV, or by 0.3 for an early metal's d and 0.7 for a metal's p."}, "notes": ["Our DFT code projects the states on free atoms' orbitals, made orthogonal by Löwdin's method, and our own script averages over energy, so counts and shares are approximate.", "A shell's centre is the mean energy of the middle 80% of its filled states, over all its element's atoms, and its marks are the means around their 10% and 90% points. Its count includes its share of the bonds, so a formally empty shell has one too.", "Energies are from the Fermi level, and states are counted down to −17 eV. A shell may have gaps between its marks, so its centre is a mean and needn't be a level. Weight in a distant band can pull a mark far out, and the centre too.", "Densities of states are of both spins, and are converged to about 5%, except beside narrow peaks and in dips. Those at the Fermi level are averaged over about 0.1 eV, so beside a steep edge they take in its tail.", "The rest of the states lies in shells that aren't named, such as most elements' outer s, or in no orbital, as between the atoms. Most metals' empty p shells aren't projected on, so their neighbours' counts and shares take in part of that weight.", "These states are calculated without spin–orbit coupling, which would split Hf 5d and Ta 5d."], "structure": {"cell": {"a": 4.713, "c": 13.73}, "sites": [["Hf", "4e", 0, 0, 0.2481], ["Ta", "2a", 0, 0, 0], ["Nb", "2b", 0, 0, 0.5], ["Nb", "8g", 0, 0.5, 0.1143]], "relaxed_in": "r²SCAN", "starting_structure": "a calculated one from the Alexandria database"}, "values": {"filled_shells": {"Hf 5d": {"electrons_per_atom": 2.9, "centre_eV": -1.51, "lower_mark_eV": -3.3, "upper_mark_eV": -0.2}, "Ta 5d": {"electrons_per_atom": 4.0, "centre_eV": -1.73, "lower_mark_eV": -3.3, "upper_mark_eV": -0.4}, "Nb 4d": {"electrons_per_atom": 4.3, "centre_eV": -1.65, "lower_mark_eV": -3.4, "upper_mark_eV": -0.3}}, "states_at_the_fermi_level_per_eV_per_atom": 1.42, "mean_states_per_eV_per_atom_in_ranges_from_the_fermi_level": {"−1.5 to 0 eV": 1.49, "−0.3 to 0 eV": 1.52, "0 to 0.3 eV": 1.36, "0 to 1.5 eV": 0.78}, "shares_at_the_fermi_level_percent": {"Nb 4d": 55, "Hf 5d": 22, "Ta 5d": 9, "the rest": 14}, "states_at_the_fermi_level_per_eV_per_atom_of_its_element": {"Hf 5d": 1.22, "Ta 5d": 1.0, "Nb 4d": 1.26}}, "ground_state": {"method": "r²SCAN", "program": "our DFT code", "energy_above_hull_meV_per_atom": 57, "magnetic_order": "none"}, "notes_on_the_results": {"notes": ["Within 1.5 eV of the Fermi level the density of states, per eV and atom and averaged over about 0.1 eV, is highest (1.76) at −1.40 eV. It stays above half of that from −1.73 to +0.58 eV, which reaches beyond those 1.5 eV. Within 1.5 eV of the Fermi level it is lowest (0.36) at +1.40 eV."]}, "run_times": {"this_property": ["Our DFT code, r²SCAN single point with density of states (8 atoms, 8×8×8 k-mesh, 15×15×15 k-mesh for the density of states): 23 s on 16 vCPUs (AMD EPYC)."]}}